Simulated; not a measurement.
{"formula": "Zr3NbRu4", "space_group": "Pmmm", "property": "orbital make-up of the electronic states", "method": {"name": "r²SCAN, with Löwdin's projections of the states", "program": "our DFT code", "known_error": "In our tests on 61 crystals, our DFT code and VASP agreed within 0.05 eV on a centre and 1 point on a share nine times in ten, but another choice of orbitals often changes a share by 10 to 60% of itself, and typically moves a centre by 0.1 eV, or by 0.3 for an early metal's d and 0.7 for a metal's p."}, "notes": ["Our DFT code projects the states on free atoms' orbitals, made orthogonal by Löwdin's method, and our own script averages over energy, so counts and shares are approximate.", "A shell's centre is the mean energy of the middle 80% of its filled states, over all its element's atoms, and its marks are the means around their 10% and 90% points. Its count includes its share of the bonds, so a formally empty shell has one too.", "Energies are from the Fermi level, and states are counted down to −12 eV, or −17 for Zr 4d and Nb 4d. A shell may have gaps between its marks, so its centre is a mean and needn't be a level. Weight in a distant band can pull a mark far out, and the centre too.", "Densities of states are of both spins, and are converged to about 5%, except beside narrow peaks and in dips. Those at the Fermi level are averaged over about 0.1 eV, so beside a steep edge they take in its tail.", "The rest of the states lies in shells that aren't named, such as most elements' outer s, or in no orbital, as between the atoms. Most metals' empty p shells aren't projected on, so their neighbours' counts and shares take in part of that weight."], "values": {"filled_shells": {"Zr 4d": {"electrons_per_atom": 2.9, "centre_eV": -3.23, "lower_mark_eV": -4.8, "upper_mark_eV": -1.2}, "Nb 4d": {"electrons_per_atom": 4.0, "centre_eV": -3.36, "lower_mark_eV": -5.0, "upper_mark_eV": -1.0}, "Ru 4d": {"electrons_per_atom": 7.3, "centre_eV": -3.15, "lower_mark_eV": -4.6, "upper_mark_eV": -1.7}}, "states_at_the_fermi_level_per_eV_per_atom": 0.5, "mean_states_per_eV_per_atom_in_ranges_from_the_fermi_level": {"−1.5 to 0 eV": 0.33, "−0.3 to 0 eV": 0.32, "0 to 0.3 eV": 0.81, "0 to 1.5 eV": 1.29}, "shares_at_the_fermi_level_percent": {"Ru 4d": 53, "Zr 4d": 20, "Nb 4d": 20, "the rest": 7}, "states_at_the_fermi_level_per_eV_per_atom_of_its_element": {"Zr 4d": 0.27, "Nb 4d": 0.79, "Ru 4d": 0.53}}, "structure": {"cell": {"a": 3.234, "b": 4.576, "c": 9.129}, "sites": [["Zr", "1a", 0, 0, 0], ["Zr", "2r", 0, 0.5, 0.2537], ["Nb", "1c", 0, 0, 0.5], ["Ru", "1f", 0.5, 0.5, 0], ["Ru", "1h", 0.5, 0.5, 0.5], ["Ru", "2s", 0.5, 0, 0.2568]], "relaxed_in": "r²SCAN", "starting_structure": "a calculated one from the Alexandria database"}, "ground_state": {"method": "r²SCAN", "program": "our DFT code", "energy_above_hull_meV_per_atom": 28, "magnetic_order": "none"}, "notes_on_the_results": {"notes": ["Within 1.5 eV of the Fermi level the density of states, per eV and atom and averaged over about 0.1 eV, is highest (1.55) at +0.60 eV. Within 1.5 eV of the Fermi level it is lowest (0.27) at −0.25 eV."]}, "run_times": {"this_property": ["Our DFT code, r²SCAN single point with density of states (8 atoms, 352 k-points, 2,240-point k-mesh for the density of states): 29 s on 16 vCPUs (AMD EPYC)."]}}